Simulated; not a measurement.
{"formula": "Ba2PdNpS6", "space_group": "C2/m", "property": "Mössbauer parameters", "of": {"nucleus": "237Np"}, "method": {"name": "r²SCAN+rVV10", "program": "dft", "known_error": "In our tests its isomer shifts missed 6 measured ones by 6 mm/s on average, of a range of 92."}, "notes": ["The parameters are for atoms at rest. They are calculated with harder PAW data than usual. Velocities are for the γ ray of 59.54 keV. The coupling is eQVzz, for the ground level's tabulated quadrupole moment Q of +3886 mb (Stone, IAEA, INDC(NDS)-0833, 2021).", "The isomer shift is against NpAl₂, from the density at the nucleus by a straight line that is fitted to the measured shifts of 6 sites. So few sites, of which only one is in a metal, make the known error itself unsure. The one of Np(VI) was missed by 16 mm/s when it was left out of the fit. We haven't compared this nucleus's calculated couplings with measured ones.", "Spin–orbit coupling is left out, which can move the gradients at and beside Np. In our tests it moved some heavy elements' by next to nothing, and Bi's in Bi₂Se₃ by over half.", "The gradients are those of the magnetic state, whose order, uneven filling of the orbitals or slight distortion can give a site a gradient or an asymmetry that the structure's symmetry forbids.", "The remaining notes are on the crystal's structure and ground state.", "A partly filled 5f shell has several states in r²SCAN, and a calculation can end in one that is up to 0.1 eV per atom above the lowest, with another gap and another ranking of the magnetic orders. An order of the 5f electrons can distort a crystal far more here than it really does: in our tests it strained a cubic one by 3.5%.", "The ground state's moments on neptunium are the spins alone, without the orbital moments that spin–orbit coupling brings. The real moments on neptunium, and their order, may be quite different, or they may vanish.", "r²SCAN puts the filled 5f levels of neptunium too high and the empty ones too low, so the real gap may be much wider than r²SCAN's.", "The ground state's band edges weren't searched for again with spin–orbit coupling, so its gap with that may be too wide. The ground state's two gaps alone don't show whether spin–orbit coupling has inverted the bands.", "r²SCAN+rVV10 can choose the wrong magnetic order, or give one to a crystal that really has none."], "caution": "The crystal's structure or ground state is in some doubt; see the notes after the results.", "values": {"sites": {"Np": {"isomer_shift_mm_per_s": -11, "quadrupole_coupling_mm_per_s": null}}}, "structure": {"cell": {"a": 11.895, "b": 6.881, "c": 12.547, "beta": 107.38}, "sites": [["Ba", "4i", 0.1308, 0, 0.3991], ["Ba", "4i", 0.3091, 0, 0.8722], ["Pd", "2a", 0, 0, 0], ["Pd", "2d", 0, 0.5, 0.5], ["Np", "4i", 0.3983, 0, 0.2356], ["S", "4i", 0.1703, 0, 0.161], ["S", "4i", 0.3818, 0, 0.6286], ["S", "8j", 0.0819, 0.2446, 0.9091], ["S", "8j", 0.1221, 0.2492, 0.6124]], "relaxed_in": "r²SCAN+rVV10", "starting_structure": "a calculated one from the Alexandria database"}, "ground_state": {"method": "r²SCAN+rVV10", "program": "dft", "energy_above_hull_meV_per_atom": 79, "magnetic_order": "antiferromagnetic", "kind_of_order_is_decided_in_this_method": false}, "notes_on_the_results": {"notes": ["At Np the calculation gives a quadrupole coupling eQVzz of −36.95 mm/s, from Vzz = −18.9 at 49° to its shortest bond (to S) and η = 0.31, with Vzz in 10²¹ V/m².", "No quadrupole coupling is given as a value, since the f shell may be partly filled, and this calculation can't be relied on for which of its orbitals are filled.", "No hyperfine field is given, since at Np it usually comes mostly from the 5f electrons' orbital moment, which needs spin–orbit coupling.", "The remaining notes are on the crystal's structure and ground state.", "The crystal's relaxation began in space group R-3m with 20 atoms in the primitive cell, and didn't keep that symmetry.", "The magnetic order is undecided, since the states that were compared may fill their orbitals differently.", "Against the structure on which the magnetic orders were first compared, the lowest one's relaxation shifts atoms by up to 0.74 Å."]}, "run_times": {"this_property": ["r²SCAN+rVV10 single point with electric field gradients (40 atoms, 128 k-points, spin-polarised, 800 eV cutoff): 24 min on 32 vCPUs (Intel Xeon)."]}}